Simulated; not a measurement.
{"formula": "Bi3CuO6", "space_group": "Cmc2_1", "property": "phonon spectrum", "method": {"name": "harmonic phonons by finite displacements in r²SCAN", "program": "Our DFT code for the forces and phonopy 4.13 for the interpolation, with our own scripts for the force constants and sums", "known_error": "In our tests of r²SCAN, 11 of 136 crystals with a measured structure had an imaginary mode, and in 7 crystals whose lowest mode was at 20i to 73i cm⁻¹, VASP's lay within 9 cm⁻¹ of it."}, "notes": ["The force constants are from frozen waves at 6 distinct wavevectors, on a superlattice that is at least 10 Å across.", "The electrons are smeared by 0.15 eV, which weakens any anomaly that comes from the Fermi surface.", "The zone's boundary is listed only where a wave doubles the cell.", "The k-points can move a metal's low modes far: in our tests a denser mesh raised one by half in one metal, and made a large imaginary one real in another.", "The spectrum is that of this magnetic state, and weak moments that the real metal lacks could hide an instability.", "The dispersion's lines are in the reciprocal axes of the conventional cell, and run from Γ up to the wave that doubles the primitive cell. A point with * is interpolated, which is least sure for the lowest branches, and can make a real mode imaginary.", "A negative frequency is an imaginary one.", "Wavevectors q are in the reciprocal axes of the conventional cell.", "The vibrations are calculated without spin–orbit coupling, which can shift them with such heavy atoms.", "The remaining notes are on the crystal's structure and ground state.", "r²SCAN binds monovalent Cu in oxides too weakly against divalent Cu and the metal, by about 0.1 eV for each Cu atom in our test against measurement. So it makes Cu₂O unstable against CuO and Cu, though the real one is stable.", "Without a U, r²SCAN can turn an insulating oxide or halide with moments into a metal.", "r²SCAN can give a metal moments that are too large, or that the real one lacks, and can choose the wrong order."], "caution": "Some of these results are doubtful; see the notes after them.", "values": {"has_imaginary_modes": true, "most_imaginary_frequency_cm-1": -116, "most_imaginary_at": "q = (0, 0, 1/2)", "highest_frequency_cm-1": 536, "optical_frequencies_at_gamma_cm-1": [-100, -89, 60, 63, 64, 70, 74, 79, 80, 82, 90, 100, 104, 116, 122, 124, 135, 139, 147, 153, 159, 165, 175, 175, 191, 191, 197, 204, 231, 231, 246, 252, 268, 281, 293, 308, 315, 331, 332, 333, 343, 357, 363, 378, 385, 400, 422, 431, 439, 446, 467, 478, 480, 492, 505, 511, 536], "frequencies_at_zone_boundary_cm-1": {"q = (0, 0, 1/2)": [-116, -116, 44, 44, 55, 55, 61, 61, 72, 72, 76, 76, 80, 80, 100, 100, 101, 101, 133, 133, 142, 142, 156, 156, 171, 171, 189, 189, 201, 201, 221, 221, 246, 246, 251, 251, 285, 285, 324, 324, 327, 327, 348, 348, 349, 349, 363, 363, 422, 422, 446, 446, 466, 466, 466, 466, 495, 495, 519, 519], "q = (1/2, 1/2, 1/2)": [-58, -58, 44, 44, 56, 56, 68, 68, 70, 70, 77, 77, 89, 89, 97, 97, 119, 119, 130, 130, 144, 144, 159, 159, 167, 167, 172, 172, 199, 199, 222, 222, 239, 239, 268, 268, 279, 279, 308, 308, 328, 328, 340, 340, 359, 359, 367, 367, 417, 417, 446, 446, 454, 454, 472, 472, 497, 497, 520, 520], "q = (1/2, 1/2, 0)": [-47, 22, 43, 46, 49, 59, 64, 65, 74, 77, 80, 82, 84, 86, 90, 111, 114, 119, 121, 131, 140, 150, 159, 160, 168, 172, 179, 191, 196, 199, 212, 221, 226, 231, 255, 270, 282, 297, 306, 308, 317, 331, 340, 345, 350, 363, 374, 384, 404, 417, 421, 439, 451, 461, 466, 485, 489, 508, 520, 533], "q = (1, 0, 0)": [-40, -37, 45, 48, 53, 58, 59, 65, 72, 72, 79, 89, 96, 102, 114, 114, 119, 128, 133, 136, 139, 143, 156, 162, 168, 168, 173, 175, 194, 199, 209, 210, 226, 238, 248, 275, 295, 295, 302, 309, 321, 326, 326, 350, 357, 376, 378, 380, 403, 420, 429, 444, 447, 451, 464, 467, 490, 513, 525, 531], "q = (1, 0, 1/2)": [-35, -35, 53, 53, 56, 56, 68, 68, 72, 72, 92, 92, 99, 99, 106, 106, 112, 112, 136, 136, 142, 142, 149, 149, 167, 167, 179, 179, 208, 208, 217, 217, 239, 239, 243, 243, 286, 286, 307, 307, 307, 307, 354, 354, 354, 354, 366, 366, 414, 414, 445, 445, 461, 461, 470, 470, 494, 494, 523, 523]}, "dispersion_cm-1": {"(ζ, 0, 0)": {"ζ = 0": [-100, -89, 0, 0, 0, 60, 63, 64, 70, 74, 79, 80, 82, 90, 100, 104, 116, 122, 124, 135, 139, 147, 153, 159, 165, 175, 175, 191, 191, 197, 204, 231, 231, 246, 252, 268, 281, 293, 308, 315, 331, 332, 333, 343, 357, 363, 378, 385, 400, 421, 431, 439, 446, 467, 478, 480, 492, 505, 511, 536], "ζ = 1/2*": [-44, 35, 37, 44, 54, 56, 63, 65, 70, 71, 73, 81, 84, 94, 101, 101, 118, 122, 132, 133, 139, 144, 156, 162, 166, 174, 178, 185, 188, 201, 216, 221, 229, 234, 253, 270, 274, 300, 304, 312, 316, 335, 335, 349, 353, 357, 381, 382, 398, 416, 423, 439, 454, 463, 464, 481, 486, 512, 521, 532], "ζ = 1": [-40, -37, 45, 48, 53, 58, 59, 65, 72, 72, 79, 89, 96, 102, 114, 114, 119, 128, 133, 136, 139, 143, 156, 162, 168, 168, 173, 175, 194, 199, 209, 210, 226, 238, 248, 275, 295, 295, 302, 309, 321, 326, 326, 350, 357, 376, 378, 380, 403, 420, 429, 444, 447, 451, 464, 467, 490, 513, 525, 531]}, "(0, ζ, 0)": {"ζ = 0": [-100, -89, 0, 0, 0, 60, 63, 64, 70, 74, 79, 80, 82, 90, 100, 104, 116, 122, 124, 135, 139, 147, 153, 159, 165, 175, 175, 191, 191, 197, 204, 231, 231, 246, 252, 268, 281, 293, 308, 315, 331, 332, 333, 343, 357, 363, 378, 385, 400, 421, 431, 439, 446, 467, 478, 480, 492, 505, 511, 536], "ζ = 1/4*": [-105, -58, 15, 16, 28, 58, 62, 67, 72, 74, 76, 81, 83, 90, 101, 105, 115, 120, 125, 134, 139, 147, 149, 163, 166, 174, 175, 191, 192, 198, 204, 224, 232, 246, 251, 270, 286, 294, 305, 314, 326, 328, 338, 346, 354, 366, 376, 386, 403, 420, 433, 434, 449, 464, 475, 480, 492, 505, 512, 536], "ζ = 1/2*": [-96, 23, 32, 40, 48, 55, 63, 67, 72, 75, 75, 83, 88, 93, 103, 108, 114, 123, 128, 132, 137, 145, 147, 164, 167, 173, 176, 191, 195, 196, 204, 215, 230, 244, 249, 274, 288, 294, 308, 314, 320, 320, 340, 348, 352, 372, 373, 385, 407, 419, 429, 438, 452, 458, 468, 478, 491, 508, 515, 536], "ζ = 1": [-40, -37, 45, 48, 53, 58, 59, 65, 72, 72, 79, 89, 96, 102, 114, 114, 119, 128, 133, 136, 139, 143, 156, 162, 168, 168, 173, 175, 194, 199, 209, 210, 226, 238, 248, 275, 295, 295, 302, 309, 321, 326, 326, 350, 357, 376, 378, 380, 403, 420, 429, 444, 447, 451, 464, 467, 490, 513, 525, 531]}, "(0, 0, ζ)": {"ζ = 0": [-100, -89, 0, 0, 0, 60, 63, 64, 70, 74, 79, 80, 82, 90, 100, 104, 116, 122, 124, 135, 139, 147, 153, 159, 165, 175, 175, 191, 191, 197, 204, 231, 231, 246, 252, 268, 281, 293, 308, 315, 331, 332, 333, 343, 357, 363, 378, 385, 400, 421, 431, 439, 446, 467, 478, 480, 492, 505, 511, 536], "ζ = 1/4*": [-109, -102, 32, 33, 47, 53, 63, 67, 68, 74, 76, 79, 80, 89, 97, 103, 105, 112, 133, 133, 137, 146, 161, 162, 163, 165, 179, 190, 197, 206, 211, 219, 240, 254, 256, 269, 273, 302, 310, 310, 329, 330, 339, 340, 356, 359, 361, 375, 413, 426, 439, 439, 452, 470, 475, 483, 484, 504, 512, 529], "ζ = 11/24*": [-116, -115, 43, 44, 53, 57, 61, 62, 70, 73, 76, 77, 79, 82, 98, 101, 102, 103, 133, 133, 141, 142, 154, 159, 169, 173, 189, 190, 200, 203, 218, 223, 244, 249, 250, 253, 284, 287, 321, 325, 327, 328, 346, 346, 350, 352, 360, 366, 422, 424, 443, 448, 463, 467, 467, 468, 494, 497, 517, 521], "ζ = 1/2": [-116, -116, 44, 44, 55, 55, 61, 61, 72, 72, 76, 76, 80, 80, 100, 100, 101, 101, 133, 133, 142, 142, 156, 156, 171, 171, 189, 189, 201, 201, 221, 221, 246, 246, 251, 251, 285, 285, 324, 324, 327, 327, 348, 348, 349, 349, 363, 363, 422, 422, 446, 446, 466, 466, 466, 466, 495, 495, 519, 519]}}, "density_of_states": {"bin_width_cm-1": 40, "percent_of_modes": [1, 14, 11, 9, 9, 7, 5, 7, 8, 4, 5, 8, 5, 2], "percent_imaginary": 2.8}, "mean_frequency_cm-1": null, "zero_point_energy_meV_per_atom": null, "vibrational_entropy_J_per_K_mol_atoms": null, "isochoric_heat_capacity_J_per_K_mol_atoms": null}, "structure": {"cell": {"a": 9.641, "b": 11.203, "c": 5.381}, "sites": [["Bi", "4a", 0, 0.1018, 0], ["Bi", "8b", 0.203, 0.3717, -0.0044], ["Cu", "4a", 0, 0.3766, 0.496], ["O", "4a", 0, 0.2826, 0.21], ["O", "4a", 0, 0.4714, 0.7921], ["O", "8b", 0.1406, 0.0251, 0.2677], ["O", "8b", 0.1639, 0.277, 0.6498]], "relaxed_in": "r²SCAN", "starting_structure": "a calculated one from the Alexandria database"}, "ground_state": {"method": "r²SCAN", "program": "our DFT code", "energy_above_hull_meV_per_atom": 123, "magnetic_order": "ferromagnetic", "kind_of_order_is_decided_in_this_method": false}, "notes_on_the_results": {"notes": ["The imaginary modes weren't calculated again with more k-points, although too few can make one where the bands are steep.", "There are imaginary modes at 6 of the 6 wavevectors that were calculated. The lowest calculated mode is 116i cm⁻¹ at q = (0, 0, 1/2). It has 60% of its kinetic energy on O and 35% on Cu, and moves the atoms mostly along a. O moves furthest. So in r²SCAN the crystal would distort at 0 K, but that functional can invent such a mode in a magnetic metal. In our test it gave a stable ferromagnet (hcp Co) a mode of about 250i cm⁻¹ in two codes, where PBEsol has a real one at 266 cm⁻¹.", "The sums over the modes don't count as values, since they need every mode to be real. With every imaginary mode, which is 2.8% of all, taken as a real one of the same size, the sums over the zone give a mean frequency of 239 cm⁻¹, a zero-point energy of 44.4 meV per atom, and at 298 K an entropy of 29.3 and a heat capacity of 21.7 J/(K·mol of atoms). The lowest gap in the spectrum runs from 386 to 398 cm⁻¹.", "It's calculated as a metal, without LO–TO splitting, so if the real crystal has a gap, the top of each band of modes may be too low.", "The forces are those of its calculated ferromagnetic order at 0 K.", "The remaining notes are on the crystal's structure and ground state.", "The magnetic order is undecided, since the lowest states are too close to rank with confidence."]}, "run_times": {"this_property": ["Our DFT code, r²SCAN single point, 146 runs (spin-polarised): from 30 s (20 atoms, 128 k-points) to 9.5 min (40 atoms, 64 k-points) on 16 vCPUs, summing to 6.1 h.", "phonopy, phonon spectrum and thermal properties from given force constants (20 atoms): 3 s on 4 vCPUs (AMD EPYC).", "phonopy, phonon density of states from given force constants (20 atoms): 2 s on 4 vCPUs (AMD EPYC).", "phonopy, phonon dispersion from given force constants (20 atoms): 2 s on 4 vCPUs (AMD EPYC).", "Together these used 97 vCPU-hours."]}}